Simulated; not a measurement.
{"material": "amorphous Al₀.₇Er₀.₃O₁.₅ on GaAs", "family": "amorphous insulators on silicon, germanium and other cubic channels", "design": {"channel": "GaAs", "host": "Al", "guest": "Er", "share": 0.3, "nitrogen": 0}, "what": "one cell of amorphous Al₀.₇Er₀.₃O₁.₅", "formula": "Al32Er14O69", "method": "Quenched from the melt with the learned potential PET-MAD, which also gave the vibrations, and relaxed with its cell in r²SCAN (our DFT code). The gap with vibrations is from one snapshot, so its difference from the gap at rest is noisy. A gap is at Γ. It passes over one filled level for every 20 anions, and up to as many empty ones that are spread over fewer than ten atoms. Our DFT code is version 0.2.0, and VASP is version 6.6.1, in our patched build r10. PET-MAD gives forces in two ways, as the gradient of its energy and by a quicker direct prediction, which needn't agree with it. This cell was quenched with the gradient, and the glasses in the method's own check against measurements with the direct forces. The optical permittivity is from r²SCAN in VASP.", "check_against_measurements": {"summary": "This method failed its check, against internal photoemission from one group on 12 channels and photoemission from seven groups on silicon. Between channels, a change in the insulator's conduction edge over the channel's valence edge was 0.68 eV off (root mean square), where 0.5 was allowed and predicting no change gives 0.70. A change of insulator was 0.69 eV off for electrons, against 0.64, and 0.87 for holes, against 0.92. Without silica, both were about twice as far off as predicting no change. Against internal photoemission, the conduction edges of insulators other than silica lay 0.5 eV too low on silicon, on average, and 0.5 eV too high on germanium. Barriers for holes were 0.7 eV too high on average, and Al₂O₃'s and HfO₂'s on silicon 0.9 to 2.3 eV too high. Nine of the alloy channels weren't compared, SiGe among them. The channel's gap, which the barrier for electrons subtracts, is unchecked, as are the density, the permittivity and the bonds.", "properties": {}}, "known_limit": "Where our DFT code holds a lanthanide's 4f shell in the core, it uses pslibrary's PAW files with an added f projector. That projector was set by agreement with VASP, so a repeat in VASP isn't wholly independent.", "caveats": ["The learned potential treated Er as Y. DFT has Er with its 4f shell in the core, so the edges leave out any 4f levels.", "By our own rule, a cell is partly crystallised if its cations' strongest Bragg peak is over half a perfect crystal's. Glassy ones have 0.15 to 0.4 of it, and some lie between.", "The hybrid's gaps of these glasses can miss those of real films by about 2 eV either way. Silica's is 9.9 eV against a measured 8.9 (Afanas'ev and Stesmans, 2000)."], "quench_ps": 13.8, "partly_crystallised": false, "density_g_cm3": 4.955, "optical_permittivity_zz": 2.99, "gap_ev": {"r2scan": 4.239, "hse06": 5.265, "dielectric_dependent_pbe0": 6.812, "dielectric_dependent_pbe0_with_vibrations": 6.339}, "cations": {"Al": {"anions_around": 4.25, "median_bond_angstrom": 1.783}, "Er": {"anions_around": 6.786, "median_bond_angstrom": 2.317}}, "largest_force_left_ev_angstrom": 0.02, "structure_from_learned_potential": {"lattice_angstrom": [[11.412, 0.0, 0.0], [0.0, 11.412, 0.0], [0.0, 0.0, 11.412]], "sites_fractional": [["O", 0.9533, 0.4597, 0.3938], ["Er", 0.8655, 0.3023, 0.9942], ["Er", 0.0679, 0.0881, 0.8892], ["O", 0.6457, 0.7307, 0.6808], ["O", 0.2612, 0.904, 0.4574], ["O", 0.5041, 0.2717, 0.2323], ["O", 0.4241, 0.8051, 0.6148], ["Al", 0.6887, 0.5998, 0.4612], ["O", 0.6909, 0.5019, 0.3429], ["O", 0.4532, 0.6762, 0.2638], ["O", 0.928, 0.1912, 0.3478], ["O", 0.9394, 0.0376, 0.526], ["O", 0.3421, 0.1305, 0.3412], ["O", 0.8802, 0.3991, 0.748], ["O", 0.2269, 0.1754, 0.803], ["Al", 0.7934, 0.1601, 0.2772], ["Er", 0.4064, 0.532, 0.1406], ["O", 0.9401, 0.4849, 0.9681], ["O", 0.2543, 0.7274, 0.8407], ["Er", 0.0485, 0.1824, 0.1962], ["Al", 0.2619, 0.1465, 0.6473], ["Al", 0.2947, 0.7784, 0.5303], ["Al", 0.5835, 0.3701, 0.3416], ["Er", 0.7164, 0.8809, 0.2987], ["Al", 0.8987, 0.2539, 0.6892], ["O", 0.4981, 0.0969, 0.0582], ["Al", 0.2816, 0.4528, 0.6362], ["Al", 0.57, 0.3073, 0.8718], ["Al", 0.2421, 0.0083, 0.0866], ["O", 0.7982, 0.597, 0.7902], ["O", 0.3094, 0.3471, 0.1431], ["O", 0.5325, 0.2747, 0.4687], ["O", 0.5336, 0.9226, 0.3309], ["O", 0.4465, 0.46, 0.3468], ["O", 0.9148, 0.1707, 0.8218], ["Al", 0.9584, 0.7874, 0.7821], ["O", 0.1602, 0.7582, 0.069], ["O", 0.1727, 0.7764, 0.6253], ["O", 0.3986, 0.7014, 0.0474], ["Er", 0.3143, 0.3167, 0.3414], ["O", 0.2927, 0.6544, 0.4458], ["Al", 0.2499, 0.0096, 0.3515], ["O", 0.0659, 0.8985, 0.8081], ["O", 0.2945, 0.9677, 0.7365], ["Al", 0.7623, 0.839, 0.0284], ["O", 0.5804, 0.5209, 0.0871], ["O", 0.8544, 0.4271, 0.1639], ["O", 0.2775, 0.9372, 0.2151], ["Al", 0.4771, 0.236, 0.607], ["Al", 0.0527, 0.3707, 0.4723], ["Al", 0.4276, 0.6062, 0.3922], ["Al", 0.4339, 0.9515, 0.6665], ["O", 0.5415, 0.6378, 0.488], ["O", 0.7278, 0.5082, 0.5734], ["O", 0.7911, 0.6673, 0.0565], ["Al", 0.2875, 0.7747, 0.983], ["O", 0.1704, 0.4621, 0.519], ["Al", 0.4195, 0.2341, 0.1013], ["Al", 0.634, 0.6573, 0.0594], ["O", 0.0048, 0.6282, 0.1737], ["O", 0.3302, 0.2994, 0.6137], ["Er", 0.6978, 0.0613, 0.7891], ["Er", 0.1073, 0.6025, 0.3755], ["O", 0.6337, 0.4264, 0.8108], ["O", 0.3967, 0.5565, 0.6538], ["Al", 0.8216, 0.4166, 0.3135], ["Al", 0.1779, 0.5916, 0.8431], ["O", 0.9085, 0.7939, 0.6366], ["O", 0.6374, 0.8017, 0.1387], ["O", 0.8561, 0.8787, 0.1532], ["O", 0.1563, 0.0962, 0.5529], ["O", 0.5272, 0.9771, 0.7837], ["Er", 0.3984, 0.0837, 0.8848], ["O", 0.7328, 0.0608, 0.4012], ["Al", 0.0364, 0.1446, 0.4573], ["O", 0.2832, 0.1502, 0.0477], ["Er", 0.2287, 0.3356, 0.9498], ["O", 0.6789, 0.2168, 0.9486], ["O", 0.7707, 0.1833, 0.6395], ["Er", 0.0358, 0.8526, 0.1911], ["O", 0.2072, 0.4586, 0.7737], ["O", 0.2197, 0.5565, 0.233], ["O", 0.1275, 0.2739, 0.3731], ["Er", 0.5402, 0.1095, 0.3452], ["O", 0.0322, 0.6428, 0.8074], ["Al", 0.6538, 0.0961, 0.054], ["O", 0.0952, 0.0341, 0.3346], ["O", 0.4357, 0.2969, 0.9516], ["Al", 0.8903, 0.56, 0.0962], ["O", 0.0446, 0.7798, 0.3689], ["Al", 0.1441, 0.6096, 0.1119], ["O", 0.6803, 0.0767, 0.2023], ["O", 0.5355, 0.2137, 0.7506], ["O", 0.0882, 0.0159, 0.0757], ["O", 0.3133, 0.9263, 0.9777], ["O", 0.7231, 0.2927, 0.3204], ["Al", 0.7139, 0.7194, 0.8212], ["Al", 0.5022, 0.6679, 0.6331], ["Al", 0.7379, 0.4729, 0.7155], ["Al", 0.7597, 0.8058, 0.5927], ["O", 0.0612, 0.2565, 0.0028], ["Al", 0.9283, 0.529, 0.8261], ["O", 0.7479, 0.7472, 0.4491], ["O", 0.412, 0.0911, 0.5955], ["Er", 0.0605, 0.896, 0.5161], ["O", 0.1963, 0.5336, 0.9877], ["O", 0.7247, 0.9537, 0.6212], ["O", 0.9966, 0.2686, 0.571], ["Er", 0.4507, 0.8389, 0.1828], ["Al", 0.2029, 0.8474, 0.7568], ["O", 0.7157, 0.9828, 0.9712], ["O", 0.6171, 0.7371, 0.9297], ["Al", 0.7925, 0.0676, 0.5398], ["O", 0.8691, 0.1783, 0.1337], ["O", 0.8323, 0.8143, 0.869]]}, "structure_after_r2scan": {"lattice_angstrom": [[11.38, -0.195, 0.01], [-0.195, 11.226, 0.004], [0.01, 0.004, 11.307]], "sites_fractional": [["O", 0.9597, 0.4568, 0.3949], ["Er", 0.8656, 0.3019, 0.9995], ["Er", 0.0497, 0.0862, 0.898], ["O", 0.6498, 0.7241, 0.6846], ["O", 0.2634, 0.9018, 0.4484], ["O", 0.5039, 0.2684, 0.2321], ["O", 0.4294, 0.8052, 0.6185], ["Al", 0.6901, 0.6039, 0.4581], ["O", 0.6916, 0.5077, 0.3364], ["O", 0.4477, 0.6813, 0.2641], ["O", 0.9248, 0.1841, 0.3489], ["O", 0.9328, 0.0249, 0.5224], ["O", 0.3407, 0.1277, 0.3347], ["O", 0.8823, 0.4014, 0.7454], ["O", 0.2045, 0.1728, 0.8144], ["Al", 0.7865, 0.1598, 0.2809], ["Er", 0.3963, 0.5395, 0.1398], ["O", 0.9418, 0.4871, 0.9718], ["O", 0.2626, 0.73, 0.8335], ["Er", 0.0415, 0.1743, 0.1969], ["Al", 0.2382, 0.1407, 0.6628], ["Al", 0.298, 0.7837, 0.533], ["Al", 0.5803, 0.3743, 0.3354], ["Er", 0.7125, 0.8868, 0.3016], ["Al", 0.8978, 0.2546, 0.6905], ["O", 0.4941, 0.0923, 0.0521], ["Al", 0.2856, 0.4379, 0.6397], ["Al", 0.5685, 0.314, 0.872], ["Al", 0.2325, 0.0044, 0.0737], ["O", 0.8042, 0.598, 0.7938], ["O", 0.3081, 0.3472, 0.1438], ["O", 0.5226, 0.2924, 0.4672], ["O", 0.5307, 0.9197, 0.3385], ["O", 0.4425, 0.4639, 0.3353], ["O", 0.9035, 0.1718, 0.826], ["Al", 0.969, 0.7896, 0.7834], ["O", 0.1528, 0.7595, 0.0616], ["O", 0.1801, 0.7925, 0.6326], ["O", 0.3968, 0.7152, 0.0476], ["Er", 0.3155, 0.3134, 0.3382], ["O", 0.2929, 0.6533, 0.4531], ["Al", 0.2476, 0.0031, 0.3392], ["O", 0.0747, 0.9086, 0.8069], ["O", 0.3102, 0.9981, 0.7106], ["Al", 0.7619, 0.8439, 0.03], ["O", 0.5672, 0.5225, 0.0808], ["O", 0.8516, 0.4239, 0.1665], ["O", 0.2758, 0.9324, 0.2], ["Al", 0.4845, 0.2283, 0.6039], ["Al", 0.0571, 0.3629, 0.4691], ["Al", 0.4257, 0.6073, 0.3932], ["Al", 0.4587, 0.9576, 0.6569], ["O", 0.5425, 0.6331, 0.4902], ["O", 0.7448, 0.5145, 0.5652], ["O", 0.7879, 0.6663, 0.0633], ["Al", 0.2831, 0.7771, 0.9792], ["O", 0.1833, 0.4475, 0.5157], ["Al", 0.4177, 0.2321, 0.1025], ["Al", 0.6313, 0.66, 0.0634], ["O", 0.0021, 0.6307, 0.1771], ["O", 0.3305, 0.2744, 0.6245], ["Er", 0.6948, 0.068, 0.7932], ["Er", 0.1125, 0.6003, 0.3775], ["O", 0.6298, 0.4306, 0.7968], ["O", 0.3998, 0.5464, 0.6598], ["Al", 0.8217, 0.4185, 0.3186], ["Al", 0.1855, 0.5903, 0.8371], ["O", 0.9141, 0.7928, 0.6384], ["O", 0.6352, 0.8042, 0.1441], ["O", 0.8555, 0.8824, 0.1593], ["O", 0.1483, 0.0861, 0.554], ["O", 0.5257, 0.9779, 0.794], ["Er", 0.3991, 0.0932, 0.8809], ["O", 0.7269, 0.0596, 0.4059], ["Al", 0.0327, 0.135, 0.4552], ["O", 0.2813, 0.1492, 0.0462], ["Er", 0.2254, 0.3322, 0.9557], ["O", 0.6764, 0.2258, 0.9521], ["O", 0.7678, 0.1855, 0.6384], ["Er", 0.0309, 0.8454, 0.1951], ["O", 0.2053, 0.4493, 0.7745], ["O", 0.2149, 0.5599, 0.2303], ["O", 0.1274, 0.2652, 0.3681], ["Er", 0.5351, 0.1074, 0.3622], ["O", 0.0403, 0.6434, 0.8056], ["Al", 0.6507, 0.0985, 0.0565], ["O", 0.0919, 0.0245, 0.3298], ["O", 0.4324, 0.297, 0.9498], ["Al", 0.8862, 0.5603, 0.0994], ["O", 0.0474, 0.773, 0.3727], ["Al", 0.1381, 0.6093, 0.1081], ["O", 0.67, 0.0754, 0.2065], ["O", 0.5306, 0.2106, 0.7548], ["O", 0.079, 0.0126, 0.0776], ["O", 0.2856, 0.9323, 0.9442], ["O", 0.7206, 0.2934, 0.328], ["Al", 0.7226, 0.7208, 0.8249], ["Al", 0.5031, 0.6647, 0.637], ["Al", 0.7432, 0.4767, 0.7089], ["Al", 0.7652, 0.8055, 0.5961], ["O", 0.0563, 0.2559, 0.0107], ["Al", 0.9328, 0.5295, 0.8275], ["O", 0.7484, 0.7549, 0.449], ["O", 0.4875, 0.0761, 0.5593], ["Er", 0.0622, 0.8913, 0.5186], ["O", 0.2019, 0.5347, 0.9864], ["O", 0.726, 0.9507, 0.6347], ["O", 0.999, 0.2621, 0.5727], ["Er", 0.4529, 0.8454, 0.186], ["Al", 0.2189, 0.8684, 0.7649], ["O", 0.7206, 0.9901, 0.9725], ["O", 0.6287, 0.748, 0.9348], ["Al", 0.7894, 0.0643, 0.5438], ["O", 0.8619, 0.1763, 0.1355], ["O", 0.8448, 0.8174, 0.8741]]}, "run_times": ["r²SCAN and HSE06 on the channel's crystal in our DFT code (8 atoms): 46 s on 16 vCPUs (Intel Xeon).", "melt and quench of the insulator on the channel with PET-MAD, 10 runs (250 atoms): 1,013 to 1,496 s each on 16 vCPUs (AMD EPYC, Intel Xeon).", "r²SCAN relaxation of the stack in our DFT code, 10 runs (250 atoms): 264 to 833 s each on 16 vCPUs (AMD EPYC, Intel Xeon).", "melt, quench and vibrations of the glass with PET-MAD, on its energy's gradient, 6 runs (115 atoms): 2,945 to 4,943 s each on 4 vCPUs (AMD EPYC).", "r²SCAN relaxation of the glass in our DFT code, 6 runs (115 atoms): 120 to 340 s each on 16 vCPUs (AMD EPYC, Intel Xeon).", "levels of the glass in our DFT code, once with HSE06 and twice with dielectric-dependent PBE0, 6 runs (115 atoms): 183 to 378 s each on 16 vCPUs (AMD EPYC, Intel Xeon)."]}